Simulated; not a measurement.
{"formula": "Sr2MgMoO6", "space_group": "I4/m", "property": "point defect", "of": {"defect": "Mo on Mg's site"}, "method": {"name": "HSE06 supercell at one k-point, with the atoms held where r²SCAN left them after a search in PBEsol, and corrected for its size", "program": "VASP 6.6.1, with our DFT code for the band gap and the permittivities, and pydefect 0.10.1 for the correction"}, "notes": ["Charges from +4 to −2 were calculated, in a supercell of 60 atoms whose images lie 9.6 Å apart. There, at one mean-value k-point, away from Γ, VASP relaxed 24 defect structures with PBEsol, and then, with r²SCAN, the best at each charge that the defect held. A relaxation stops, often at its first step in the second functional, once it is predicted to gain under 4 meV more in the first or 8 meV in the second, and that gain is counted. One that runs out of steps may have up to 50 meV left. The size correction (after Kumagai and Oba) uses a static permittivity of 21 to 25 by axis.", "Each charge's spin was chosen at a k-point that splits degenerate levels, and in PBEsol unless another came close there, so a higher one may be the true one. Only the nearest neighbours are listed, so longer bonds may be left out.", "The remaining notes are on the crystal's structure and ground state.", "A measured crystal that otherwise matches it is reported with a distortion to a lower symmetry, which the calculated one lacks.", "The gap in r²SCAN is typically 20 to 30% too narrow, by our tests."], "caution": "Some of these results are doubtful; see the notes after them.", "values": {"host_band_gap_eV": 3.54, "stable_charges": [4, 3, 2, 1, 0], "further_charges_may_be_stable": true, "transition_levels": [{"charges": "+4/+3", "above_valence_band_eV": 3.12, "below_conduction_band_eV": 0.43}, {"charges": "+3/+2", "above_valence_band_eV": 3.24, "below_conduction_band_eV": 0.31}, {"charges": "+2/+1", "above_valence_band_eV": 3.24, "below_conduction_band_eV": 0.3}, {"charges": "+1/0", "above_valence_band_eV": null, "below_conduction_band_eV": null}]}, "structure": {"cell": {"a": 5.559, "c": 7.959}, "sites": [["Sr", "4d", 0, 0.5, 0.25], ["Mg", "2a", 0, 0, 0], ["Mo", "2b", 0, 0, 0.5], ["O", "4e", 0, 0, 0.259], ["O", "8h", 0.2239, 0.2946, 0]], "relaxed_in": "r²SCAN", "starting_structure": "a measured one from the Crystallography Open Database"}, "ground_state": {"method": "r²SCAN", "program": "our DFT code", "energy_above_hull_meV_per_atom": 0, "magnetic_order": "none"}, "notes_on_the_results": {"notes": ["VASP then ran HSE06 on six of the defect's structures and on the perfect cell, with the atoms held. Those are the states that were stable in r²SCAN or might become so, with any other spin that lay lowest in PBEsol but that neither of the two could hold, and the hybrid hasn't tested any other charge. The valence-band top is the perfect cell's highest level, moved by r²SCAN's step from its k-point to the true top, and the gap of 3.5 eV is HSE06's by our DFT code.", "A carrier is widely spread in the hybrid. In so small a cell its exchange with itself and the size correction then make its level too deep, so that isn't settled.", "As the Fermi level rises through the gap, the defect's charge goes from +4 to +3, then +2, then +1, then 0. (+4/+3) lies 3.12 eV above the valence-band top and 0.43 eV below the conduction-band bottom. (+3/+2) lies 3.24 eV above the valence-band top and 0.31 eV below the conduction-band bottom. (+2/+1) lies 3.24 eV above the valence-band top and 0.30 eV below the conduction-band bottom. (+1/0) isn't settled, and came out 3.52 eV above the valence-band top and 0.03 eV below the conduction-band bottom. No negative state was found to be stable in the gap.", "Counting from the valence-band top, the study from r²SCAN's energies, in the same gap, has (+4/+3) at 3.00 eV; (+3/+1) at 3.26 eV; (+1/0) not settled. That study's energy at a charge of +3 isn't plain r²SCAN's, whose self-interaction tends to spread a carrier. The trapped electron's energy is taken from its orbital, as calculated in the same structure without that carrier.", "At a charge of +4, it has 6 O at 1.91 Å, where Mg had 6 O at 2.06 Å. At a charge of +3, with one unpaired electron and 72% of the atoms' spin on one Mo, it has 6 O at 1.90 to 1.99 Å, where Mg had 6 O at 2.06 Å. At a charge of +2, with two unpaired electrons and 71% of the atoms' spin on one Mo, it has 6 O at 1.96 to 2.01 Å, where Mg had 6 O at 2.06 Å. At a charge of +1, with three unpaired electrons and 63% of the atoms' spin on one Mo, it has 6 O at 2.00 Å, where Mg had 6 O at 2.06 Å. At a charge of 0, with two unpaired electrons and 54% of the atoms' spin on one Mo, it has 6 O at 2.00 Å, where Mg had 6 O at 2.06 Å.", "At a charge of 0, HSE06 leaves a force of 1.2 eV/Å, net of any in the perfect cell, on an atom, so that state might gain up to some tenths of an eV by relaxing. At a charge of 0 a carrier has a wide orbital, which in so small a cell gains up to 0.18 eV too much by exchange with itself, so it may be bound that much less. With self-interaction taken out, the study in r²SCAN traps an electron 0.55 eV from the conduction-band bottom, at a charge of +3. Methods can differ by half an eV or more on such a carrier, even on one structure.", "Where Mo has a partly filled d or f shell, its levels are less sure, since its structures and spins come from semilocal functionals, and a hybrid too can misplace such a shell. At a charge of −2, r²SCAN's own state would be stable. It is left out, since this method can't put a further electron's energy on the same footing as the trapped first one's, so the defect may well turn negative.", "The charges +3 and +2 are stable by 0.06 eV at most, which is within this method's error, so they may not all be stable. In such a compound of Mo, HSE06's gap may be too wide as well as too narrow, and the levels' depths err with it.", "The remaining notes are on the crystal's structure and ground state.", "The crystal's relaxation began in space group P-1 with 10 atoms in the primitive cell, and ended within 0.03 Å of the higher symmetry of space group I4/m."], "on_the_method": {"known_error": "This sort of defect wasn't checked systematically, but donors' levels deeper than 0.1 eV were 0.3 eV from measured ones on average, and anion vacancies' 0.5 eV."}}, "run_times": {"this_property": ["Our DFT code, r²SCAN single point (10 atoms, 4×4×4 k-mesh): 7 s on 4 vCPUs (AMD EPYC).", "Our DFT code, r²SCAN single point (10 atoms, 7×7×7 k-mesh): 10 s on 16 vCPUs (AMD EPYC).", "Our DFT code, HSE06 single point with band energies (10 atoms, 4×4×4 k-mesh, bands at 1 k-point): 35 s on 16 vCPUs (AMD EPYC).", "Our DFT code, r²SCAN single point with band energies (10 atoms, 210 k-points, bands at 4 k-points): 16 s on 4 vCPUs (AMD EPYC).", "Our DFT code, r²SCAN DFPT Γ-point phonons, permittivity and Born charges with their ground state (10 atoms, 5×5×5 k-mesh, further k-points of its own for the field's response): 34 s on 16 vCPUs (AMD EPYC).", "pydefect, finite-size charge corrections, 36 runs: 2 to 3 s each on 4 vCPUs (AMD EPYC), summing to 87 s.", "Its runs, timed or not, include those on the perfect crystal, and the semilocal search for the defect's structures."]}}